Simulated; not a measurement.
{"formula": "MgCo2Ga2", "space_group": "P4/mbm", "property": "relaxed structure and formation energy", "method": {"name": "r²SCAN", "program": "dft", "known_error": "On magnetic metals in our tests, it missed measured formation enthalpies by 0.08 eV per atom and volumes by 2% on average. Its competing phases and elements may have used any of our builds. Put on one zero, their energies agreed within 0.13 meV per atom in nine of ten, but about one magnetic run in fifty ended in another state."}, "notes": ["A learned potential took the relaxation's first steps, and DFT finished it. No distortion of lower symmetry was looked for, except any that an order of spins or orbitals brings, so the crystal may be unstable against one.", "The hull is built from a list of measured and predicted phases of these elements, in the same method. Most of those were relaxed by a learned potential and then loosely by DFT, which in a few left the potential's cell as it was.", "In our tests the cohesive energies of 22 transition metals missed by 0.4 eV per atom on average, and a compound carries its elements' errors in proportion.", "The states at the Fermi level are averaged over about 0.1 eV.", "The formation energy is relative to hcp Mg, ferromagnetic fcc Co (lower in r²SCAN than its usual form) and α-Ga.", "r²SCAN puts the magnetic metals Cr, Fe and Co too low in energy beside many of their compounds, so one that has been made can seem unstable, most of all where that element is among its competing phases. In our tests, the formation energies of CoSb, Co₂P, Zr₂Co, HfCo₂, FeGe, FeSi and Cr₃Si lay about 0.1 to 0.2 eV per atom above measured ones, but those of Pt's alloys with Cr or Fe (CrPt₃, FePt, FePt₃ and Fe₃Pt) lay about as far below.", "r²SCAN can give a metal moments that are too large, or that the real one lacks, and can choose the wrong order."], "values": {"formation_energy_eV_per_atom": -0.097, "energy_above_hull_meV_per_atom": 97, "cohesive_energy_eV_per_atom": 3.47, "band_gap_eV": 0.0, "states_at_fermi_level_per_eV_per_atom": 0.31, "unenhanced_sommerfeld_coefficient_mJ_per_K2_per_mol_of_atoms": 0.74, "density_g_per_cm3": 6.9, "volume_Å3_per_atom": 13.55, "magnetic_order": "antiferromagnetic", "kind_of_order_is_decided_in_this_method": true, "net_moment_μB_per_formula_unit": 0.0, "dimensions_of_bonding": 3, "is_polar": false, "nearest_neighbours_Å": {"Co–Ga": 2.44, "Mg–Co": 2.68}, "neighbours": {"Mg": "4 Co at 2.68 Å, 2 Mg at 2.79 Å and 8 Ga at 2.99 Å", "Co": "6 Ga (2 at 2.44 and 4 at 2.49 Å), 2 Mg at 2.68 Å and 3 Co (2 at 2.79 and 1 at 2.85 Å)", "Ga": "6 Co (2 at 2.44 and 4 at 2.49 Å), 3 Ga (2 at 2.79 and 1 at 3.00 Å) and 4 Mg at 2.99 Å"}, "lowest_mixture_of_other_formulas": [{"formula": "MgCoGa", "space_group": "Imma", "share_of_atoms": 0.6, "formation_energy_eV_per_atom": -0.197, "structure_is_from": "OQMD"}, {"formula": "CoGa", "space_group": "Pm-3m", "share_of_atoms": 0.4, "formation_energy_eV_per_atom": -0.189, "structure_is_from": "the Materials Project"}], "energy_above_that_mixture_meV_per_atom": 97}, "structure": {"cell": {"a": 6.974, "c": 2.787}, "sites": [["Mg", "2a", 0, 0, 0], ["Co", "4g", 0.1443, 0.6443, 0], ["Ga", "4h", 0.3478, 0.8478, 0.5]], "relaxed_in": "r²SCAN", "before_relaxation": {"source": "a calculated one from the Alexandria database", "space_group": "P4/mbm", "cell": {"a": 6.934, "c": 2.831}, "sites": [["Mg", "2a", 0, 0, 0], ["Co", "4g", 0.1418, 0.6418, 0], ["Ga", "4h", 0.346, 0.846, 0.5]]}}, "notes_on_the_results": {"notes": ["Another structure of this formula, one from Alexandria in space group P4/mbm too but with its atoms arranged differently, lies 16 meV per atom below the crystal. That structure has a formation energy of −0.113 eV per atom and 13.5 Å³ per atom, and is listed with 10 atoms in its primitive cell. On its own mesh of k-points, that structure's gap is zero in r²SCAN."]}, "run_times": {"relaxation_and_ground_state": ["The learned potential PET-OMat, first guess at the structure, which DFT may not use (10 atoms): 8 s on 4 vCPUs (Intel Xeon).", "r²SCAN single point, 19 runs: from 11 s (10 atoms, 320 k-points, light settings) to 48 s (20 atoms, 128 k-points, spin-polarised, light settings) on 4 vCPUs, summing to 8.0 min.", "r²SCAN single point, 8 runs (spin-polarised): from 9 s (20 atoms, 126 k-points, light settings) to 18 s (10 atoms, 600 k-points) on 16 vCPUs, summing to 1.8 min.", "r²SCAN relaxation, 6 runs (10 atoms, 288 k-points, spin-polarised): from 13 s (6 steps) to 36 s (7 steps) on 16 vCPUs (AMD EPYC), summing to 2.0 min.", "r²SCAN single point with band energies (10 atoms, 600 k-points, bands at 264 k-points, spin-polarised): 24 s on 16 vCPUs (AMD EPYC).", "Together these used 1.7 vCPU-hours."]}}